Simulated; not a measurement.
{"formula": "CuAl2AsSe2", "space_group": "I-4m2", "property": "spin–orbit splittings at the band edges", "method": {"name": "r²SCAN with spin–orbit coupling", "program": "dft", "known_error": "In our tests on 11 semiconductors with no atom heavier than tellurium, r²SCAN's split-off energies were typically 5% under the measured ones (in Carrier and Wei, arXiv:cond-mat/0403409), while its gaps are usually too narrow, and its spin splittings have had only one test against measurement (Sakano et al., arXiv:1205.3005)."}, "notes": ["The bands, and so the gap, were made self-consistent with spin–orbit coupling, with no atom moved.", "The remaining notes are on the crystal's structure and ground state.", "r²SCAN puts Cu's and Ag's filled d levels too high, so such a compound's gap is typically 0.6 to 1.1 eV too narrow, and can close."], "structure": {"cell": {"a": 3.954, "c": 16.908}, "sites": [["Cu", "2a", 0, 0, 0], ["Al", "4e", 0, 0, 0.3344], ["As", "2c", 0, 0.5, 0.25], ["Se", "4f", 0, 0.5, 0.5819]], "relaxed_in": "r²SCAN", "starting_structure": "a calculated one, made by putting other elements into a structure from the Materials Project or the Crystallography Open Database and relaxing it with the learned potential PET-OMat"}, "values": {"r²SCAN_gap_without_the_coupling_eV": 1.15, "r²SCAN_gap_with_the_coupling_eV": 1.12, "valence_top_at": "Γ", "conduction_bottom_at": "Γ", "valence_spin_splitting_meV": 0, "valence_spin_splitting_coefficient_α_eV_Å": 0.06, "conduction_spin_splitting_meV": 0, "conduction_spin_splitting_coefficient_α_eV_Å": "under 0.05"}, "ground_state": {"method": "r²SCAN", "program": "dft", "energy_above_hull_meV_per_atom": 13, "magnetic_order": "none"}, "notes_on_the_results": {"notes": ["Without the coupling, the valence edge at Γ has three levels within 295 meV. With it, the second pair of levels there lies 41 meV lower than the first, and the third 327 meV lower. The closest fit to one threefold level has a split-off energy of 71 meV. That doesn't count as a value, since unrelated levels can fit an energy so far under their spread by chance.", "Without the coupling, the conduction edge isn't a threefold level that lies clear of the other bands, so it gets no split-off energy.", "Spins at the valence edge: the band's two branches lie within 1 meV of each other. Near Γ they part by 2αk, with a linear coefficient α of 0.06 eV Å across [0 0 1] and next to nothing along it. The two branches carry next to no spin.", "Spins at the conduction edge: the band's two branches lie within 1 meV of each other. Near Γ they have no splitting that is linear in k, or one with a coefficient under 0.05 eV Å."]}, "run_times": {"this_property": ["r²SCAN+SOC single point with band energies (6 atoms, 64 k-points, with a search for the band edges): 32 s on 16 vCPUs (Intel Xeon)."]}}